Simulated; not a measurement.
{"formula": "CsK2Mn3(P2O7)2Cl", "space_group": "P2/c", "property": "relaxed structure and formation energy", "method": {"name": "r²SCAN+U (U = 1.7 eV on Mn)", "program": "dft", "known_error": "On oxides and halides with a U in our tests, it missed measured formation enthalpies by 0.03 eV per atom and volumes by 1% on average. Its competing phases and elements may have used any of our builds. Put on one zero, their energies agreed within 0.13 meV per atom in nine of ten, but about one magnetic run in fifty ended in another state."}, "notes": ["A learned potential took the relaxation's first steps, and DFT finished it. No distortion of lower symmetry was looked for, except any that an order of spins or orbitals brings, so the crystal may be unstable against one.", "The hull is built from a list of measured and predicted phases of these elements, in the same method. Most of those were relaxed by a learned potential and then loosely by DFT, which in a few left the potential's cell as it was.", "The energies of the metals with a U, and of O₂, F₂ and Cl₂, each have a shift that is fitted to measured formation enthalpies.", "A label such as Mn1 counts that element's sites, in the structure's order.", "Our list of phases has no other structure of this formula, so none was compared.", "Its gap is called direct or indirect in the zone of the magnetic cell, which is twice as large as the crystal's primitive cell and folds its bands.", "In our tests on oxides of divalent Mn or Ni, the gap in r²SCAN with a U was mostly too narrow, by up to 1.8 eV.", "r²SCAN+U can choose the wrong magnetic order, or give one to a crystal that really has none."], "structure": {"cell": {"a": 7.619, "b": 5.386, "c": 18.998, "beta": 100.96}, "sites": [["Cs", "2e", 0, 0.2037, 0.25], ["K", "4g", 0.4152, 0.223, 0.0849], ["Mn", "2f", 0.5, 0.7171, 0.25], ["Mn", "4g", 0.1085, 0.2127, 0.4603], ["P", "4g", 0.0947, 0.3104, 0.6267], ["P", "4g", 0.2905, 0.2822, 0.9014], ["O", "4g", 0.0907, 0.118, 0.5661], ["O", "4g", 0.0958, 0.2806, 0.8474], ["O", "4g", 0.0984, 0.426, 0.0979], ["O", "4g", 0.2291, 0.2568, 0.6932], ["O", "4g", 0.29, 0.4977, 0.4515], ["O", "4g", 0.3003, 0.0368, 0.9419], ["O", "4g", 0.427, 0.3017, 0.854], ["Cl", "2f", 0.5, 0.2193, 0.25]], "relaxed_in": "r²SCAN+U (U = 1.7 eV on Mn)", "before_relaxation": {"source": "a measured one from the Crystallography Open Database", "space_group": "P2/c", "cell": {"a": 7.629, "b": 5.37, "c": 18.995, "beta": 100.92}, "sites": [["Cs", "2e", 0, 0.2048, 0.25], ["K", "4g", 0.4142, 0.2206, 0.0857], ["Mn", "2f", 0.5, 0.7183, 0.25], ["Mn", "4g", 0.1092, 0.2148, 0.4606], ["P", "4g", 0.0959, 0.3092, 0.6261], ["P", "4g", 0.2876, 0.2802, 0.9003], ["O", "4g", 0.092, 0.1168, 0.566], ["O", "4g", 0.0923, 0.2786, 0.8472], ["O", "4g", 0.0978, 0.4279, 0.0965], ["O", "4g", 0.2311, 0.2585, 0.6917], ["O", "4g", 0.2892, 0.4999, 0.4501], ["O", "4g", 0.298, 0.036, 0.9409], ["O", "4g", 0.4221, 0.2984, 0.8526], ["Cl", "2f", 0.5, 0.2195, 0.25]]}}, "values": {"formation_energy_eV_per_atom": -2.486, "energy_above_hull_meV_per_atom": 0, "band_gap_eV": 4.11, "gap_is_direct": false, "least_direct_gap_eV": 4.12, "density_g_per_cm3": 3.29, "volume_Å3_per_atom": 15.31, "magnetic_order": "antiferromagnetic", "kind_of_order_is_decided_in_this_method": true, "net_moment_μB_per_formula_unit": 0.0, "dimensions_of_bonding": 3, "is_polar": false, "nearest_neighbours_Å": {"P–O": 1.5, "Mn–O": 2.06, "Mn–Cl": 2.68, "K–O": 2.7, "Cs–O": 3.2}, "neighbours": {"Cs": "10 O at 3.20 to 3.66 Å and 2 Cl at 3.81 Å [4 more O at 4.07 to 4.13 Å]", "K": "8 O at 2.70 to 3.20 Å and 1 Cl at 3.08 Å [1 more O at 3.75 Å]", "Mn1": "4 O (2 at 2.14 and 2 at 2.15 Å) and 2 Cl at 2.68 and 2.70 Å [MnO₄Cl₂ octahedron, angles 86 to 94°]", "Mn2": "5 O at 2.06 to 2.33 Å", "P1 and P2": "4 O at 1.50 to 1.64 Å", "O1": "1 P at 1.54 Å, 2 Mn at 2.10 and 2.33 Å and 1 K at 3.05 Å", "O2": "2 P at 1.63 and 1.64 Å (124° apart) and 2 Cs at 3.20 and 3.34 Å", "O3": "1 P at 1.52 Å, 1 Mn at 2.09 Å (P–O–Mn 130°), 1 K at 2.70 Å and 1 Cs at 3.34 Å", "O4": "1 P at 1.50 Å, 1 Mn at 2.14 Å (P–O–Mn 148°) and 2 Cs at 3.33 and 3.66 Å", "O5, O6 and O7": "1 P at 1.50 to 1.52 Å, 1 Mn at 2.06 to 2.15 Å (P–O–Mn 133 to 151°) and 2 K at 2.71 to 3.20 Å", "Cl": "2 Mn at 2.68 and 2.70 Å (180° apart), 2 K at 3.08 Å and 2 Cs at 3.81 Å"}, "shortest_distances_of_other_pairs_Å": {"Mn–Mn": 3.35, "K–P": 3.45, "Cs–P": 3.67, "K–Mn": 3.8, "Cs–Mn": 3.92}, "lowest_mixture_of_other_formulas": [{"formula": "KMn6(P3O10)(P2O7)2", "space_group": "P2_1/m", "share_of_atoms": 0.456, "formation_energy_eV_per_atom": -2.481, "structure_is_from": "the Materials Project"}, {"formula": "K2MnP2O7", "space_group": "P2_1/c", "share_of_atoms": 0.384, "formation_energy_eV_per_atom": -2.533, "structure_is_from": "the Materials Project"}, {"formula": "CsCl", "space_group": "Pm-3m", "share_of_atoms": 0.08, "formation_energy_eV_per_atom": -2.236, "structure_is_from": "the Materials Project"}, {"formula": "KMn4(PO4)3", "space_group": "Pnnm", "share_of_atoms": 0.08, "formation_energy_eV_per_atom": -2.458, "structure_is_from": "the Materials Project"}], "energy_above_that_mixture_meV_per_atom": -6}, "measured": ["Measured at an unlisted temperature: a = 7.629 Å, b = 5.370 Å, c = 18.995 Å and β = 100.92° (Gao et al., Inorganic Chemistry, 2014; COD 4341743). The relaxed volume is 0.2% larger. In the measured cell, the relaxed fractional coordinates put every atom within 0.05 Å of its measured place.", "Measured: volume 15.28 Å³/atom (293 K, diffraction)."], "notes_on_the_results": {"notes": ["Through its 4 O and 2 Cl, Mn1 shares corners with 2 Mn (Mn–Cl–Mn 180°) and 4 P. Through its 5 O, Mn2 shares an edge with 1 Mn, and corners with 5 P. Through its 4 O, P1 shares corners with 4 Mn and 1 P (P–O–P 124°). Through its 4 O, P2 shares corners with 3 Mn and 1 P (P–O–P 124°). That count leaves out Cs and K.", "The formation energy is relative to bcc Cs, bcc K, Mn's fitted energy, black P (measured enthalpies usually start from red P or else from white P, which lies higher), O₂'s fitted energy and Cl₂'s fitted energy.", "The relaxed crystal is itself among the listed phases, one from the Materials Project, and the Materials Project or the COD lists a sample in its space group.", "Occupations of the d shells' natural orbitals, out of 1 for each spin, with U = 1.7 eV on Mn: Mn1, majority 1.00 × 3, 0.99 × 2 and minority 0.08, 0.07, 0.02 × 3; Mn2, majority 1.00 × 2, 0.99 × 3 and minority 0.09, 0.06, 0.04, 0.03, 0.02."]}, "run_times": {"relaxation_and_ground_state": ["The learned potential PET-OMat, first guess at the structure, which DFT may not use (50 atoms): 20 s on 4 vCPUs (AMD EPYC).", "r²SCAN+U single point, 28 runs (spin-polarised): from 15 s (50 atoms, 18 k-points, light settings) to 66 s (100 atoms, 30 k-points) on 16 vCPUs (AMD EPYC), summing to 13 min.", "r²SCAN+U relaxation (50 atoms, 12 k-points, spin-polarised, 7 steps): 42 s on 16 vCPUs (AMD EPYC).", "r²SCAN+U single point with band energies, 2 runs (100 atoms, 30 k-points, spin-polarised): 2.4 min (bands at 21 k-points) and 2.8 min (bands at 33 k-points) on 16 vCPUs (AMD EPYC).", "Together these used 5.0 vCPU-hours."]}}